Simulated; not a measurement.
{"series": "A free film of cubic (Fm-3m) HfO2 with (110) faces, at its crystal's own lattice, bare", "what_changes": "the thickness", "about": "These values are gathered from the members' own records, and the series may have further members that aren't given here. A pair of members is compared in the methods that have both. The methods disagree on it if two put it in opposite orders, each by more than any stated margin, and it's otherwise too close to tell if one is within that margin. Signs are counted likewise. A percentage is null where the mean size is within the margin. Agreement between methods doesn't show that they're right.", "quantities": [{"quantity": "the mean surface energy of its two faces, in J/m²", "methods_and_checks": ["Single points, in VASP unless another code is named, on r²SCAN+rVV10 structures that the learned potential PET-MAD searched, at 0 K with static nuclei. One-shot HSE06 is HSE06's energy and levels on r²SCAN+rVV10's orbitals, without self-consistency. r²SCAN+rVV10's bare surface energies, as means over Wulff shapes, against 17 measured on oxides, nearly all by calorimetry on powders: 28% off on average (our mark is 25%), and 7 are too large in size; the changes between them are 79% off (mark 50%), and 37 of 49 go the right way. This missed our marks. The measurements disagree too: monoclinic ZrO2 has 3.45 J/m² by its heat of solution (Radha et al., 2009), and 1.93 by that of adsorbing water (Drazin and Castro, 2015). r²SCAN+rVV10's shifts of the outer atoms, against 18 from diffraction on TiO2, Al2O3, MgO and ZnO: 64% off on average (our mark is 40%), and 12 are too large in size; 16 of 18 have the right sign. This missed our marks. A search with twice the effort, from another seed, found a lower form, by over 0.02 J/m², in 0 of 40 bare films that keep their phase. The largest gain was 0.00 J/m², or 0% of their mean surface energy. The records give the forms so found, but a film with no such start may have missed as much."], "members": [{"member": "3 layers", "note": "It keeps its phase only while its symmetry is held.", "r²SCAN+rVV10": 2.203, "r²SCAN": 1.962, "PBEsol": 1.849, "LDA": 2.079, "one-shot HSE06": 1.842, "HSE06": 1.837}, {"member": "5 layers", "note": "It keeps its phase only while its symmetry is held.", "r²SCAN+rVV10": 1.989, "r²SCAN": 1.732, "PBEsol": 1.618, "LDA": 1.846, "one-shot HSE06": 1.608, "HSE06": 1.602}, {"member": "7 layers", "note": "It keeps its phase only while its symmetry is held.", "r²SCAN+rVV10": 1.93, "r²SCAN": 1.667, "PBEsol": 1.553, "LDA": 1.782, "one-shot HSE06": 1.541, "HSE06": 1.535}, {"member": "8 layers", "note": "It has left its phase, as it was cut."}, {"member": "12 layers", "note": "It keeps its phase only while its symmetry is held.", "r²SCAN+rVV10": 1.905, "r²SCAN": 1.639, "PBEsol": 1.522, "LDA": 1.747, "one-shot HSE06": 1.51}], "agreement": {"margin": 0.02, "all methods": {"on_each_member's_sign": {"agree": 4, "disagree": 0}, "on_each_pair's_order": {"agree": 6, "disagree": 0}}, "r²SCAN against r²SCAN+rVV10": {"on_each_member's_sign": {"agree": 4, "disagree": 0}, "on_each_pair's_order": {"agree": 6, "disagree": 0}, "mean_difference": -0.257, "mean_absolute_difference_as_percent_of_the_mean_size": 12.8, "mean_absolute_difference_in_changes_between_members_as_percent_of_their_mean_size": 8.5}, "PBEsol against r²SCAN+rVV10": {"on_each_member's_sign": {"agree": 4, "disagree": 0}, "on_each_pair's_order": {"agree": 6, "disagree": 0}, "mean_difference": -0.371, "mean_absolute_difference_as_percent_of_the_mean_size": 18.5, "mean_absolute_difference_in_changes_between_members_as_percent_of_their_mean_size": 9.8}, "LDA against r²SCAN+rVV10": {"on_each_member's_sign": {"agree": 4, "disagree": 0}, "on_each_pair's_order": {"agree": 6, "disagree": 0}, "mean_difference": -0.143, "mean_absolute_difference_as_percent_of_the_mean_size": 7.1, "mean_absolute_difference_in_changes_between_members_as_percent_of_their_mean_size": 11.2}, "one-shot HSE06 against r²SCAN+rVV10": {"on_each_member's_sign": {"agree": 4, "disagree": 0}, "on_each_pair's_order": {"agree": 6, "disagree": 0}, "mean_difference": -0.381, "mean_absolute_difference_as_percent_of_the_mean_size": 19.0, "mean_absolute_difference_in_changes_between_members_as_percent_of_their_mean_size": 11.5}, "HSE06 against r²SCAN+rVV10": {"on_each_member's_sign": {"agree": 3, "disagree": 0}, "on_each_pair's_order": {"agree": 3, "disagree": 0}, "mean_difference": -0.383, "mean_absolute_difference_as_percent_of_the_mean_size": 18.8, "mean_absolute_difference_in_changes_between_members_as_percent_of_their_mean_size": 10.6}}}, {"quantity": "the film's energy over the compound's usual crystal, in meV per cation", "methods_and_checks": ["Single points, in VASP unless another code is named, on r²SCAN+rVV10 structures that the learned potential PET-MAD searched, at 0 K with static nuclei. One-shot HSE06 is HSE06's energy and levels on r²SCAN+rVV10's orbitals, without self-consistency. r²SCAN+rVV10's bare surface energies, as means over Wulff shapes, against 17 measured on oxides, nearly all by calorimetry on powders: 28% off on average (our mark is 25%), and 7 are too large in size; the changes between them are 79% off (mark 50%), and 37 of 49 go the right way. This missed our marks. The measurements disagree too: monoclinic ZrO2 has 3.45 J/m² by its heat of solution (Radha et al., 2009), and 1.93 by that of adsorbing water (Drazin and Castro, 2015). r²SCAN+rVV10's shifts of the outer atoms, against 18 from diffraction on TiO2, Al2O3, MgO and ZnO: 64% off on average (our mark is 40%), and 12 are too large in size; 16 of 18 have the right sign. This missed our marks. A search with twice the effort, from another seed, found a lower form, by over 0.02 J/m², in 0 of 40 bare films that keep their phase. The largest gain was 0.00 J/m², or 0% of their mean surface energy. The records give the forms so found, but a film with no such start may have missed as much."], "members": [{"member": "3 layers", "note": "It keeps its phase only while its symmetry is held.", "r²SCAN+rVV10": 1849.5, "r²SCAN": 1699.5, "PBEsol": 1585.1, "LDA": 1719.7, "one-shot HSE06": 1614.7, "HSE06": 1610.3}, {"member": "5 layers", "note": "It keeps its phase only while its symmetry is held.", "r²SCAN+rVV10": 1095.1, "r²SCAN": 1009.8, "PBEsol": 929.0, "LDA": 993.7, "one-shot HSE06": 958.9, "HSE06": 955.5}, {"member": "7 layers", "note": "It keeps its phase only while its symmetry is held.", "r²SCAN+rVV10": 821.4, "r²SCAN": 767.2, "PBEsol": 700.7, "LDA": 736.6, "one-shot HSE06": 731.8, "HSE06": 728.9}, {"member": "8 layers", "note": "It has left its phase, as it was cut.", "r²SCAN+rVV10": 665.0, "r²SCAN": 609.3, "PBEsol": 554.7, "LDA": 590.7, "one-shot HSE06": 572.0, "HSE06": 568.9}, {"member": "12 layers", "note": "It keeps its phase only while its symmetry is held.", "r²SCAN+rVV10": 559.0, "r²SCAN": 539.5, "PBEsol": 487.7, "LDA": 492.3, "one-shot HSE06": 520.3}], "agreement": {"margin": 3.0, "all methods": {"on_each_member's_sign": {"agree": 5, "disagree": 0}, "on_each_pair's_order": {"agree": 10, "disagree": 0}}, "r²SCAN against r²SCAN+rVV10": {"on_each_member's_sign": {"agree": 5, "disagree": 0}, "on_each_pair's_order": {"agree": 10, "disagree": 0}, "mean_difference": -72.9, "mean_absolute_difference_as_percent_of_the_mean_size": 7.3, "mean_absolute_difference_in_changes_between_members_as_percent_of_their_mean_size": 9.7}, "PBEsol against r²SCAN+rVV10": {"on_each_member's_sign": {"agree": 5, "disagree": 0}, "on_each_pair's_order": {"agree": 10, "disagree": 0}, "mean_difference": -147.0, "mean_absolute_difference_as_percent_of_the_mean_size": 14.7, "mean_absolute_difference_in_changes_between_members_as_percent_of_their_mean_size": 14.7}, "LDA against r²SCAN+rVV10": {"on_each_member's_sign": {"agree": 5, "disagree": 0}, "on_each_pair's_order": {"agree": 10, "disagree": 0}, "mean_difference": -91.4, "mean_absolute_difference_as_percent_of_the_mean_size": 9.2, "mean_absolute_difference_in_changes_between_members_as_percent_of_their_mean_size": 5.1}, "one-shot HSE06 against r²SCAN+rVV10": {"on_each_member's_sign": {"agree": 5, "disagree": 0}, "on_each_pair's_order": {"agree": 10, "disagree": 0}, "mean_difference": -118.0, "mean_absolute_difference_as_percent_of_the_mean_size": 11.9, "mean_absolute_difference_in_changes_between_members_as_percent_of_their_mean_size": 14.6}, "HSE06 against r²SCAN+rVV10": {"on_each_member's_sign": {"agree": 4, "disagree": 0}, "on_each_pair's_order": {"agree": 6, "disagree": 0}, "mean_difference": -142.0, "mean_absolute_difference_as_percent_of_the_mean_size": 12.8, "mean_absolute_difference_in_changes_between_members_as_percent_of_their_mean_size": 12.6}}}, {"quantity": "the film's gap, in eV", "methods_and_checks": ["Single points, in VASP unless another code is named, on r²SCAN+rVV10 structures that the learned potential PET-MAD searched, at 0 K with static nuclei. One-shot HSE06 is HSE06's energy and levels on r²SCAN+rVV10's orbitals, without self-consistency. The crystals' ionisation energies in HSE06, one-shot or self-consistent, against 9 from photoemission on oxides and GaN: 7% off on average (our mark is 10%), and 3 are too large in size; the changes between them are 71% off (mark 50%), and 24 of 27 go the right way. This missed our marks. A search with twice the effort, from another seed, found a lower form, by over 0.02 J/m², in 0 of 40 bare films that keep their phase. The largest gain was 0.00 J/m², or 0% of their mean surface energy. The records give the forms so found, but a film with no such start may have missed as much. One-shot gaps are wider than self-consistent ones by 10% in TiO2, 32% in CeO2, and within 5% of them in our other compounds that had both."], "members": [{"member": "3 layers", "note": "It keeps its phase only while its symmetry is held.", "r²SCAN+rVV10": 2.65, "one-shot HSE06": 3.68, "HSE06": 3.52}, {"member": "5 layers", "note": "It keeps its phase only while its symmetry is held.", "r²SCAN+rVV10": 3.33, "one-shot HSE06": 4.36, "HSE06": 4.21}, {"member": "7 layers", "note": "It keeps its phase only while its symmetry is held.", "r²SCAN+rVV10": 3.53, "one-shot HSE06": 4.58, "HSE06": 4.42}, {"member": "8 layers", "note": "It has left its phase, as it was cut.", "r²SCAN+rVV10": 3.97, "one-shot HSE06": 5.13, "HSE06": 4.99}, {"member": "12 layers", "note": "It keeps its phase only while its symmetry is held.", "r²SCAN+rVV10": 3.6, "one-shot HSE06": 4.66}], "agreement": {"margin": 0.05, "all methods": {"on_each_member's_sign": {"agree": 5, "disagree": 0}, "on_each_pair's_order": {"agree": 10, "disagree": 0}}, "one-shot HSE06 against r²SCAN+rVV10": {"on_each_member's_sign": {"agree": 5, "disagree": 0}, "on_each_pair's_order": {"agree": 10, "disagree": 0}, "mean_difference": 1.07, "mean_absolute_difference_as_percent_of_the_mean_size": 31.2, "mean_absolute_difference_in_changes_between_members_as_percent_of_their_mean_size": 10.0}, "HSE06 against r²SCAN+rVV10": {"on_each_member's_sign": {"agree": 4, "disagree": 0}, "on_each_pair's_order": {"agree": 6, "disagree": 0}, "mean_difference": 0.915, "mean_absolute_difference_as_percent_of_the_mean_size": 27.2, "mean_absolute_difference_in_changes_between_members_as_percent_of_their_mean_size": 11.1}}}, {"quantity": "the crystal's ionisation energy through the film's faces, as their mean, in eV", "methods_and_checks": ["Single points, in VASP unless another code is named, on r²SCAN+rVV10 structures that the learned potential PET-MAD searched, at 0 K with static nuclei. One-shot HSE06 is HSE06's energy and levels on r²SCAN+rVV10's orbitals, without self-consistency. The crystals' ionisation energies in HSE06, one-shot or self-consistent, against 9 from photoemission on oxides and GaN: 7% off on average (our mark is 10%), and 3 are too large in size; the changes between them are 71% off (mark 50%), and 24 of 27 go the right way. This missed our marks. A search with twice the effort, from another seed, found a lower form, by over 0.02 J/m², in 0 of 40 bare films that keep their phase. The largest gain was 0.00 J/m², or 0% of their mean surface energy. The records give the forms so found, but a film with no such start may have missed as much. One-shot gaps are wider than self-consistent ones by 10% in TiO2, 32% in CeO2, and within 5% of them in our other compounds that had both."], "members": [{"member": "3 layers", "note": "It keeps its phase only while its symmetry is held.", "r²SCAN+rVV10": 5.6, "one-shot HSE06": 6.3, "HSE06": 6.23}, {"member": "5 layers", "note": "It keeps its phase only while its symmetry is held.", "r²SCAN+rVV10": 5.6, "one-shot HSE06": 6.3, "HSE06": 6.23}, {"member": "7 layers", "note": "It keeps its phase only while its symmetry is held.", "r²SCAN+rVV10": 5.59, "one-shot HSE06": 6.29, "HSE06": 6.22}, {"member": "8 layers", "note": "It has left its phase, as it was cut."}, {"member": "12 layers", "note": "It keeps its phase only while its symmetry is held.", "r²SCAN+rVV10": 5.57, "one-shot HSE06": 6.27}], "agreement": {"margin": 0.05, "all methods": {"on_each_member's_sign": {"agree": 4, "disagree": 0}, "on_each_pair's_order": {"agree": 0, "disagree": 0, "too_close_to_tell": 6}}, "one-shot HSE06 against r²SCAN+rVV10": {"on_each_member's_sign": {"agree": 4, "disagree": 0}, "on_each_pair's_order": {"agree": 0, "disagree": 0, "too_close_to_tell": 6}, "mean_difference": 0.7, "mean_absolute_difference_as_percent_of_the_mean_size": 12.5, "mean_absolute_difference_in_changes_between_members_as_percent_of_their_mean_size": null}, "HSE06 against r²SCAN+rVV10": {"on_each_member's_sign": {"agree": 3, "disagree": 0}, "on_each_pair's_order": {"agree": 0, "disagree": 0, "too_close_to_tell": 3}, "mean_difference": 0.63, "mean_absolute_difference_as_percent_of_the_mean_size": 11.3, "mean_absolute_difference_in_changes_between_members_as_percent_of_their_mean_size": null}}}, {"quantity": "the mean surface stress, in N/m", "methods_and_checks": ["Single points, in VASP unless another code is named, on r²SCAN+rVV10 structures that the learned potential PET-MAD searched, at 0 K with static nuclei. One-shot HSE06 is HSE06's energy and levels on r²SCAN+rVV10's orbitals, without self-consistency. It hasn't been checked against measurements. A search with twice the effort, from another seed, found a lower form, by over 0.02 J/m², in 0 of 40 bare films that keep their phase. The largest gain was 0.00 J/m², or 0% of their mean surface energy. The records give the forms so found, but a film with no such start may have missed as much."], "members": [{"member": "3 layers", "note": "It keeps its phase only while its symmetry is held.", "r²SCAN+rVV10": 2.88}, {"member": "5 layers", "note": "It keeps its phase only while its symmetry is held.", "r²SCAN+rVV10": 2.37}, {"member": "7 layers", "note": "It keeps its phase only while its symmetry is held.", "r²SCAN+rVV10": 2.19}, {"member": "8 layers", "note": "It has left its phase, as it was cut."}, {"member": "12 layers", "note": "It keeps its phase only while its symmetry is held.", "r²SCAN+rVV10": 1.91}]}]}